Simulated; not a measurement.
{"formula": "Ge2ON2", "space_group": "Cmc2_1", "property": "lattice thermal conductivity", "of": {"temperature_K": 600}, "method": {"name": "the phonons' Boltzmann equation with three-phonon, four-phonon and isotope scattering, and wave-like tunnelling between branches, on forces from r²SCAN", "program": "Our DFT code, phono3py 4.13 and FourPhonon 1.3, with our own scripts for the force constants", "known_error": "In our test of r²SCAN near 300 K on 44 crystals that are bonded in three dimensions, it lay typically 13% above single crystals' measured values and 50% above polycrystals', and one in ten was off by a factor of 2."}, "notes": ["The crystal is taken as perfectly ordered, and any mixing of its elements on one kind of site, as in a solid solution, would usually lower the conductivity, and greatly if their masses differ widely.", "The conductivity is a mean over directions, for the perfect lattice as it is at 0 K, whether or not that survives to this temperature.", "The force constants were fitted to the forces in 142 randomly displaced supercells, with Born charges found by perturbation theory in our DFT code with r²SCAN.", "The strongest bonds set the cubic forces' share, which says little of a loosely held atom.", "The carriers' medians are weighted by the heat that each mode carries, and that of the free path needn't be the product of the other two. These medians follow whichever modes still carry the heat, so more scattering can raise them.", "Branches are counted from the lowest at each wavevector.", "The phonons' mesh has 990 wavevectors, and a listed mode's share of the heat is that of all its equivalent wavevectors together. The modes nearest Γ also stand for the longer waves that the mesh misses, so their shares, and those of the lowest frequencies, depend on the mesh.", "Tunnelling between branches is in the conductivity, and is left out of the shares of the heat and of the medians.", "The grains' walls are taken to scatter every phonon. The values by axis within one grain have the bulk crystal's tunnelling.", "Wavevectors q are in the reciprocal axes of the conventional cell.", "The remaining notes are on the crystal's structure and ground state.", "The gap in r²SCAN is typically 20 to 30% too narrow, by our tests."], "caution": "The crystal's structure or ground state is in some doubt; see the notes after the results.", "structure": {"cell": {"a": 9.33, "b": 5.775, "c": 5.124}, "sites": [["Ge", "8b", 0.1751, 0.1542, 0], ["O", "4a", 0, 0.2404, 0.0817], ["N", "8b", 0.2083, 0.1283, 0.6508]], "relaxed_in": "r²SCAN", "starting_structure": "a measured one from the Crystallography Open Database"}, "values": {"conductivity_W_per_m_K": 19, "conductivity_by_axis_W_per_m_K": {"a": 14, "b": 20, "c": 22}, "isotopically_pure_conductivity_W_per_m_K": 19, "conductivity_in_100_nm_grains_W_per_m_K": 9.6, "conductivity_by_axis_within_one_100_nm_grain_W_per_m_K": {"a": 7.7, "b": 10, "c": 11}, "frequency_below_which_heat_is_carried_in_100_nm_grains_cm-1": {"50%": 107, "90%": 244}, "percent_of_heat_by_the_lowest_three_branches_in_100_nm_grains": 70, "lattice_thermal_diffusivity_mm2_per_s": 7.1, "isochoric_heat_capacity_MJ_per_m3_K": 2.64, "heat_carriers": {"median_free_path_nm": 88, "median_speed_km_per_s": 3.7, "median_lifetime_ps": 22, "percent_of_heat_capacity_that_carries_half_the_heat": 0.8}, "frequency_below_which_heat_is_carried_cm-1": {"50%": 68, "90%": 182}, "percent_of_heat_by_frequency_cm-1": {"0 to 50": 33, "50 to 75": 20, "75 to 100": 15, "100 to 125": 9, "125 to 150": 7, "150 to 175": 3, "175 to 200": 3, "200 to 225": 2, "225 to 250": 1, "over 250": 5}, "percent_of_heat_by_branch": {"1": 27, "2": 39, "3": 18, "4": 4, "5": 2, "6": 2, "7 to 30": 9}, "modes_that_carry_the_most_heat": [{"branch": 2, "at": "q = (0, 0, 1/11)", "equivalent_wavevectors": 2, "frequency_cm-1": 27, "speed_km_per_s": 4.5, "lifetime_ps": 270, "percent_of_heat": 2.9}, {"branch": 2, "at": "q = (0, 1/9, 0)", "equivalent_wavevectors": 2, "frequency_cm-1": 31, "speed_km_per_s": 4.8, "lifetime_ps": 200, "percent_of_heat": 2.8}, {"branch": 2, "at": "q = (1/5, 1/9, 0)", "equivalent_wavevectors": 4, "frequency_cm-1": 37, "speed_km_per_s": 4.2, "lifetime_ps": 110, "percent_of_heat": 2.2}, {"branch": 2, "at": "q = (1/5, 0, 1/11)", "equivalent_wavevectors": 4, "frequency_cm-1": 40, "speed_km_per_s": 4.2, "lifetime_ps": 120, "percent_of_heat": 2.2}, {"branch": 2, "at": "q = (0, 1/9, 1/11)", "equivalent_wavevectors": 4, "frequency_cm-1": 38, "speed_km_per_s": 4.3, "lifetime_ps": 110, "percent_of_heat": 2.1}, {"branch": 2, "at": "q = (1/5, 1/9, 1/11)", "equivalent_wavevectors": 8, "frequency_cm-1": 47, "speed_km_per_s": 4.0, "lifetime_ps": 69, "percent_of_heat": 2.0}, {"branch": 1, "at": "q = (1/5, 1/9, 1/11)", "equivalent_wavevectors": 8, "frequency_cm-1": 41, "speed_km_per_s": 3.6, "lifetime_ps": 80, "percent_of_heat": 2.0}, {"branch": 1, "at": "q = (1/5, 0, 1/11)", "equivalent_wavevectors": 4, "frequency_cm-1": 35, "speed_km_per_s": 4.0, "lifetime_ps": 110, "percent_of_heat": 1.9}], "heat_capacity_weighted_anharmonic_linewidth_percent_of_frequency": 1.4, "cubic_forces_at_classical_thermal_displacements_percent_of_harmonic": 19, "four_phonon_percent_of_heat_carrying_phonons_scattering": 13, "tunnelling_percent_of_conductivity": 2}, "ground_state": {"method": "r²SCAN", "program": "our DFT code", "energy_above_hull_meV_per_atom": 4, "magnetic_order": "none"}, "notes_on_the_results": {"notes": ["The conductivity would be 16% higher without four-phonon scattering, and 1% lower in the relaxation-time approximation.", "Our own correction for the longest sound waves, which phono3py's mesh samples poorly, gives 13% of the conductivity.", "Tunnelling isn't calculated again for the mean values without four-phonon scattering, with one isotope of each element and in grains, but is held at 0.30 W/(m K).", "By the fitted force constants, the lowest optical mode at Γ is 144 cm⁻¹, moving the atoms mostly along b, with 61% of its kinetic energy on Ge and 32% on O; and the lowest mode of the waves that double the cell, at the zone-boundary point q = (1, 0, 0), is 50 cm⁻¹, moving the atoms mostly along b, with 75% of its kinetic energy on Ge and 23% on N.", "A separate calculation of its harmonic spectrum, by frozen waves, found no imaginary mode at its own wavevectors.", "The remaining notes are on the crystal's structure and ground state.", "Only estimates put some other structures of this formula higher, so one may still be lower. They rest partly on a stored DFT result in VASP's r²SCAN, shifted by a fit to the scale of our DFT code's r²SCAN, and partly on structures that a learned potential relaxed, and DFT didn't."]}, "run_times": {"this_property": ["Drawing of randomly displaced supercells: 2 s on 4 vCPUs (Intel Xeon).", "Our DFT code, r²SCAN single point, 92 runs: from 9 s (30 atoms, 12 k-points) to 24 s (40 atoms, 12 k-points) on 4 vCPUs (AMD EPYC), summing to 23 min.", "Our DFT code, r²SCAN single point, 54 runs: from 8 s (50 atoms, 2×2×2 k-mesh) to 15 s (50 atoms, 12 k-points) on 16 vCPUs, summing to 9.3 min.", "Our DFT code, r²SCAN DFPT permittivity and Born charges with their ground state (10 atoms, 72 k-points, further k-points of its own for the field's response): 17 s on 16 vCPUs (Intel Xeon).", "phono3py and FourPhonon, phonon Boltzmann transport with three-phonon scattering and randomly sampled four-phonon processes, after a fit of force constants to given forces (10 atoms, 990 three-phonon q-points): 4.7 min on 16 vCPUs (AMD EPYC).", "Together these used 5.4 vCPU-hours."]}}